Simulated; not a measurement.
{"formula": "CeRhIn5", "space_group": "P4/mmm", "property": "the thermal expansion, the Grüneisen parameter, and the volume and bulk modulus when warm", "method": {"name": "quasi-harmonic phonons, starting from the crystal as relaxed in r²SCAN", "program": "The DFT code; the learned potential PET-OMat", "settings": {"functional": "PBEsol", "axes": false}, "run_in": "PBEsol", "by_quantity": ["bulk modulus: PBEsol, Reuss's bound at 300 K, on the crystal relaxed again in that", "Grüneisen parameter: PBEsol, quasi-harmonic to first order, at 300 K, on the crystal relaxed again in that", "heat capacity: PBEsol, quasi-harmonic to first order, at constant pressure, with the electrons' part, if any, at 300 K, on the crystal relaxed again in that", "linear thermal expansion: PBEsol, quasi-harmonic to first order, at 300 K, on the crystal relaxed again in that; a mean over directions", "mean linear thermal expansion: PBEsol, quasi-harmonic to first order, on the crystal relaxed again in that; a mean over directions"], "in_general": "Phonons at a few wavevectors are calculated with the crystal pulled and pushed, after relaxing it in the chosen functional. Grüneisen's relation gives the expansion, at the volume of 0 K. Further anharmonicity and magnetic disorder are left out. For 50 simple crystals at 300 K, PBEsol and r²SCAN were typically 5–10% off measurement, and one time in ten a quarter off (Adachi, 2009; Corruccini and Gniewek, 1961; others). The DFT code gives the forces and stresses. Our own scripts take the compliance and the phonons by finite differences, and sum over the modes. Learned potentials, on structures that they relaxed, usually guide the choice of wavevectors and swelling.", "caveats": ["Learned potentials only chose its wavevectors and screened its stability.", "Here the full approximation takes each frequency as a straight line in the strain. In our test on seven cubic crystals, a fifth to a third of its rise over the first-order value came from that simplification.", "This first-order formula was chosen here over the full quasi-harmonic one because it matched measured expansions better, and this crystal may have been among those compared."]}, "values": {"mean_linear_thermal_expansion_at_300_K_by_PBEsol_in_10⁻⁶/K": 13.1, "mean_linear_thermal_expansion_from_300_to_1000_K_by_PBEsol_in_10⁻⁶/K": 13.7, "mean_Grüneisen_parameter_at_300_K_by_PBEsol": 1.7, "thermal_pressure_coefficient_at_300_K_by_PBEsol_in_MPa/K": 3.08, "Reuss_bulk_modulus_at_300_K_by_PBEsol_in_GPa": "75.5 (and 79.8 at 0 K without vibrations)", "heat_capacity_at_constant_pressure_at_300_K_by_PBEsol_in_J/(K·mol_of_atoms)": 25.4, "volume_at_300_K_with_vibrations_by_PBEsol_in_Å³_per_atom": "23.04 (and 22.76 without them)", "mean_linear_thermal_expansion_at_300_K_in_the_full_quasi-harmonic_approximation_by_PBEsol_in_10⁻⁶/K": 14.1, "share_of_the_positive_part_of_the_expansion_at_300_K_that_modes_with_a_negative_Grüneisen_parameter_cancel_by_PBEsol_in_%": 0}, "structure": {"cell": {"a": 4.686, "c": 7.53}, "sites": [["Ce", "1a", 0, 0, 0], ["Rh", "1b", 0, 0, 0.5], ["In", "1c", 0.5, 0.5, 0], ["In", "4i", 0, 0.5, 0.3051]], "relaxed_in": "r²SCAN", "starting_structure": "a calculated one from the Materials Project"}, "notes_on_the_results": {"notes": ["Thermal expansion, quasi-harmonic to first order, in the DFT code with PBEsol, after relaxing the crystal again in that method, to 22.76 Å³ per atom. Its largest moment there is 0.52 μB, where r²SCAN gave 0.96. The phonons are frozen waves at one special wavevector, in a supercell of 28 atoms, with the crystal pulled and pushed by up to 0.8%. The wavevectors were chosen by the learned potential PET-OMat, which gives 15.9 × 10⁻⁶/K for the mean coefficient, on a structure that the potential relaxed and DFT didn't. In our tests such a set typically missed a denser one's mean coefficient by 1%, and one time in ten by 4%.", "At 300 K the mean linear coefficient is 13.1 × 10⁻⁶/K. The mean coefficient is 10.3 at 100 K, 12.5 at 200 K, 13.3 at 400 K, 13.5 at 500 K, 13.8 at 700 K, 14.1 at 1000 K and 14.4 at 1300 K, and averages 13.7 from 300 to 1000 K. The modes and the stiffness are kept as at 0 K, so a real crystal's coefficient usually rises further when hot.", "At 300 K the coefficient is the mean Grüneisen parameter, 1.70, times the heat capacity, 1.81 J/(K cm³), over three times the bulk modulus, 78.6 GPa by Reuss's bound, all at the volume that zero-point motion gives at 0 K. The first two multiply to the thermal pressure coefficient, by which the pressure rises at fixed volume: 3.08 MPa/K. The full quasi-harmonic approximation, which lets the crystal soften as it swells, gives 14.1 × 10⁻⁶/K, which is no surer. Here the full approximation takes each frequency as a straight line in the strain. In our test on seven cubic crystals, a fifth to a third of its rise over the first-order value came from that simplification.", "The lowest third of the modes, at 71 cm⁻¹ on average and with 83% of their kinetic energy on In, have a Grüneisen parameter of 1.47, and add 3.7 × 10⁻⁶/K to the mean coefficient. For the middle third (110 cm⁻¹, 73% on In) those are 1.74 and 4.3, and for the highest (163 cm⁻¹, 58% on In) 1.93 and 4.7. In our test, a finer set of wavevectors typically moved such a parameter by under 0.1, but by up to 0.4, and a frequency by up to 6%. The electrons add 0.3 × 10⁻⁶/K to the mean coefficient. No mode at these wavevectors has a negative Grüneisen parameter.", "Zero-point motion changes the static crystal's volume by +0.34%, and warming to 300 K by a further +0.90%, which makes 23.04 Å³ per atom. That takes the bulk modulus from the static crystal's 79.8 GPa to 75.5. The heat capacity at 300 K is 24.9 J/(K·mol of atoms) at constant volume, and 25.4 at constant pressure. Of each, 0.7 is the electrons'.", "The calculated modes' frequencies follow, in cm⁻¹ at the volume of 0 K, with each one's Grüneisen parameter under an even pressure in brackets. At q = (1/4, 1/4, 1/4): 51 (0.97), 55 (1.40), 60 (1.13), 69 (1.41), 84 (1.76), 86 (1.65), 93 (1.99), 93 (1.57), 104 (1.25), 104 (1.76), 106 (1.98), 119 (1.82), 123 (1.92), 124 (1.86), 134 (1.67), 142 (2.07), 158 (1.88), 164 (1.56), 176 (2.22), 181 (2.08), 189 (2.06). Here q is in the reciprocal axes of the conventional cell.", "In DFT the crystal is stable at the wavevectors that were calculated, near the volume that zero-point motion gives it, and hasn't been tested elsewhere. The electrons are smeared by 0.25 eV, which can hide an instability that comes from states near the Fermi level. The crystal is stable throughout the zone in the learned potential PET-OMat, on a structure that the potential relaxed and DFT didn't. Left out are defects, melting and other changes of phase, and any anharmonicity beyond the modes' shift with strain. The spins keep their order at 0 K, so what its loss does to the volume, which makes Invar and other magnets shrink, is left out too. Ce keeps one valence at every temperature here, though in some real metals that changes, and the volume with it. Where Ce's does, it adds to the expansion."], "on_the_method": {"caveats": ["The wavevectors were chosen by the learned potential PET-OMat, which gives 15.9 × 10⁻⁶/K for the mean coefficient, on a structure that the potential relaxed and DFT didn't. In our tests such a set typically missed a denser one's mean coefficient by 1%, and one time in ten by 4%.", "For the middle third (110 cm⁻¹, 73% on In) those are 1.74 and 4.3, and for the highest (163 cm⁻¹, 58% on In) 1.93 and 4.7. In our test, a finer set of wavevectors typically moved such a parameter by under 0.1, but by up to 0.4, and a frequency by up to 6%."]}}, "run_times": {"this_calculation": ["PBEsol single point, 13 runs (14 atoms, spin-polarised): from 48 s (288 k-points) to 2.2 min (32 k-points) on 4 vCPUs, summing to 18 min.", "PBEsol single point, 20 runs (spin-polarised): from 83 s (14 atoms, 288 k-points) to 9.8 min (28 atoms, 48 k-points) on 16 vCPUs, summing to 77 min.", "PBEsol single point, 2 runs (28 atoms, 48 k-points, spin-polarised): 4.8 to 18 min each on 32 vCPUs (Intel Xeon).", "PBEsol relaxation, 2 runs (14 atoms, 147 k-points, spin-polarised, 5 steps): 30 to 41 s each on 16 vCPUs.", "The learned potential PET-OMat, relaxation, and quasi-harmonic phonons in supercells (7-atom unit cell): 66 s on 4 vCPUs (AMD EPYC).", "PBEsol single point, with its SCF unconverged, 2 runs (28 atoms, 48 k-points, spin-polarised): 6.1 to 8.0 min each on 16 vCPUs (AMD EPYC).", "Together these used 38 vCPU-hours."]}}